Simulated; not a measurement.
{"formula": "Y2ScZn2", "space_group": "P4/mbm", "property": "relaxed structure and formation energy", "method": {"name": "r²SCAN", "program": "dft", "known_error": "On alloys and other crystals with few anions or none in our tests, it missed measured formation enthalpies by 0.05 eV per atom and volumes by 1.5% on average. Its competing phases and elements may have used any of our builds. Put on one zero, their energies agreed within 0.13 meV per atom in nine of ten, but about one magnetic run in fifty ended in another state."}, "notes": ["A learned potential took the relaxation's first steps, and DFT finished it. No distortion of lower symmetry was looked for, except any that an order of spins or orbitals brings, so the crystal may be unstable against one.", "The hull is built from a list of measured and predicted phases of these elements, in the same method. Most of those were relaxed by a learned potential and then loosely by DFT, which in a few left the potential's cell as it was.", "In our tests the cohesive energies of 22 transition metals missed by 0.4 eV per atom on average, and a compound carries its elements' errors in proportion.", "The states at the Fermi level are averaged over about 0.1 eV.", "The formation energy is relative to hcp Y (ferromagnetic in r²SCAN, unlike the real metal; the moments lower that metal by about 40 meV per Y atom), hcp Sc (ferromagnetic in r²SCAN, unlike the real metal; the moments lower that metal by about 40 meV per Sc atom) and hcp Zn.", "Our list of phases has no other structure of this formula, so none was compared."], "caution": "Some of these results are doubtful; see the notes after them.", "values": {"formation_energy_eV_per_atom": -0.267, "energy_above_hull_meV_per_atom": 60, "cohesive_energy_eV_per_atom": 3.31, "band_gap_eV": 0.0, "states_at_fermi_level_per_eV_per_atom": 0.82, "unenhanced_sommerfeld_coefficient_mJ_per_K2_per_mol_of_atoms": 1.93, "density_g_per_cm3": 4.94, "volume_Å3_per_atom": 23.79, "magnetic_order": "antiferromagnetic", "kind_of_order_is_decided_in_this_method": true, "net_moment_μB_per_formula_unit": 0.0, "dimensions_of_bonding": 3, "is_polar": false, "nearest_neighbours_Å": {"Zn–Zn": 2.83, "Y–Zn": 2.95, "Sc–Zn": 3.13}, "neighbours": {"Y": "6 Zn (2 at 2.95 and 4 at 3.04 Å) and 4 Sc at 3.50 Å", "Sc": "4 Zn at 3.13 Å, 8 Y at 3.50 Å and 2 Sc at 3.78 Å", "Zn": "1 Zn at 2.83 Å, 6 Y (2 at 2.95 and 4 at 3.04 Å) and 2 Sc at 3.13 Å"}, "shortest_distances_of_other_pairs_Å": {"Y–Y": 3.78}, "lowest_mixture_of_other_formulas": [{"formula": "Y2Zn", "space_group": "Pnma", "share_of_atoms": 0.6, "formation_energy_eV_per_atom": -0.273, "structure_is_from": "OQMD"}, {"formula": "ScZn", "space_group": "Pm-3m", "share_of_atoms": 0.4, "formation_energy_eV_per_atom": -0.407, "structure_is_from": "the Materials Project"}], "energy_above_that_mixture_meV_per_atom": 60}, "structure": {"cell": {"a": 7.936, "c": 3.777}, "sites": [["Y", "4g", 0.1712, 0.6712, 0], ["Sc", "2b", 0, 0, 0.5], ["Zn", "4h", 0.3737, 0.8737, 0.5]], "relaxed_in": "r²SCAN", "before_relaxation": {"source": "a calculated one from the Alexandria database", "space_group": "P4/mbm", "cell": {"a": 7.985, "c": 3.759}, "sites": [["Y", "4g", 0.1708, 0.6708, 0], ["Sc", "2b", 0, 0, 0.5], ["Zn", "4h", 0.3729, 0.8729, 0.5]]}}, "notes_on_the_results": {"notes": ["Only some starts reach its moments, and DFT often gives such a metal moments that the real one lacks, so this one's may not be real."]}, "run_times": {"relaxation_and_ground_state": ["The learned potential PET-MAD, first guess at the structure, which DFT may not use (10 atoms): 13 s on 4 vCPUs (AMD EPYC).", "r²SCAN single point, 9 runs (10 atoms): from 13 s (32 k-points, spin-polarised) to 40 s (192 k-points, spin-polarised, light settings) on 4 vCPUs, summing to 3.7 min.", "r²SCAN single point, 11 runs (spin-polarised): from 15 s to 76 s (both of those: 20 atoms, 96 k-points, light settings) on 16 vCPUs, summing to 6.9 min.", "r²SCAN relaxation, 2 runs (10 atoms, 160 k-points, spin-polarised, 7 steps): 26 to 29 s each on 16 vCPUs (AMD EPYC).", "r²SCAN single point with band energies (20 atoms, 224 k-points, bands at 120 k-points, spin-polarised): 1.8 min on 16 vCPUs (AMD EPYC).", "Together these used 2.8 vCPU-hours."]}}